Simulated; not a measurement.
{"formula": "AuNpN", "space_group": "P4/nmm", "property": "electric field gradients and quadrupole couplings", "method": {"name": "r²SCAN", "program": "dft", "known_error": "These runs use the DFT code's usual PAW data, as the ground state did."}, "notes": ["The gradients are for atoms at rest. Vzz is the tensor's principal value of largest size. A coupling is the size of eQVzz/h, for the isotope's tabulated quadrupole moment Q (Stone, IAEA, INDC(NDS)-0833, 2021).", "Spin–orbit coupling is left out, which can move the gradients at and beside Au and Np. In our tests it moved some heavy elements' by next to nothing, and Bi's in Bi₂Se₃ by over half.", "The gradients are those of the magnetic state, whose order, uneven filling of the orbitals or slight distortion can give a site a gradient or an asymmetry that the structure's symmetry forbids. Where it makes a site's atoms differ, the largest is given. An NQR line leaves out the hyperfine field of that order, which would split it.", "The remaining notes are on the crystal's structure and ground state.", "A partly filled 5f shell has several states in r²SCAN, and a calculation can end in one that is up to 0.1 eV per atom above the lowest, with another gap and another ranking of the magnetic orders. In our tests, r²SCAN's volumes for metals with moments on uranium, plutonium or americium ran from 6% too small to 15% too large.", "The ground state's moments on neptunium are the spins alone, without the orbital moments that spin–orbit coupling brings. The real moments on neptunium, and their order, may be quite different, and in many such metals they vanish.", "DFT can miss strong correlation in the 5f bands of neptunium, so the real states at the Fermi level may be quite different.", "r²SCAN can give a metal moments that are too large, or that the real one lacks, and can choose the wrong order."], "caution": "Some of these results are doubtful; see the notes after them.", "structure": {"origin_choice": 2, "cell": {"a": 3.903, "c": 7.151}, "sites": [["Au", "2c", 0.25, 0.25, 0.4167], ["Np", "2c", 0.25, 0.25, 0.8458], ["N", "2a", 0.75, 0.25, 0]], "relaxed_in": "r²SCAN", "starting_structure": "a calculated one from the Alexandria database"}, "values": {"sites": {"Au": {"Vzz_1e21_V_per_m2": 14.7, "asymmetry": 0.0, "Vzz_axis": "along c (towards a neighbouring Np)", "isotope": "197Au", "quadrupole_coupling_size_MHz": 194, "highest_NQR_line_MHz": 96.9}, "Np": {"Vzz_1e21_V_per_m2": null}, "N": {"Vzz_1e21_V_per_m2": 1.12, "asymmetry": 0.0, "isotope": "14N", "quadrupole_coupling_size_MHz": 0.555, "highest_NQR_line_MHz": 0.416}}}, "ground_state": {"method": "r²SCAN", "program": "dft", "energy_above_hull_meV_per_atom": 0, "magnetic_order": "ferromagnetic"}, "notes_on_the_results": {"notes": ["In 10²¹ V/m², Vzz comes out as +21.4 (asymmetry 0.00) at Np. That isn't given as a value, since the f shell may be partly filled, and this calculation can't be relied on for which of its orbitals are filled.", "By Löwdin's projections in the DFT code, Au's d orbitals hold 9.69 electrons, and dxy + dx²−y² − (dxz + dyz)/2 − dz² is +0.02, with z along the axis of Vzz. These counts move charge from anions to cations, so they compare only between sites with like neighbours, and to about 0.03 electron. A positive imbalance makes Vzz more positive, but uneven p orbitals, which aren't counted, often outweigh it.", "The gradient at Au is less sure than the known error says. Those of linear gold(I) were 11 to 38% too small, and those of square-planar gold(III) up to 1.9 mm/s off, most of all where the measured one is near zero.", "At N, a coarser mesh of k-points may change the gradient by up to a quarter, or by 0.04 × 10²¹ V/m² where it is small."]}, "run_times": {"this_property": ["r²SCAN single point with electric field gradients (6 atoms, 3,584 k-points, spin-polarised): 3.9 min on 4 vCPUs (Intel Xeon).", "r²SCAN single point with electric field gradients on a coarser k-mesh as a check (6 atoms, 1,690 k-points, spin-polarised): 2.5 min on 4 vCPUs (Intel Xeon).", "r²SCAN single point (6 atoms, 810 k-points, spin-polarised): 38 s on 4 vCPUs (AMD EPYC).", "Together these used 28 vCPU-minutes."]}}